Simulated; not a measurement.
{"formula": "Zr2Cu2Sn", "space_group": "Cmmm", "property": "Mössbauer parameters", "of": {"nucleus": "119Sn"}, "method": {"name": "r²SCAN", "program": "dft", "known_error": "In our tests its isomer shifts missed 27 measured ones by 0.12 mm/s on average, and its splittings were typically a quarter off, and too large for tin(II)."}, "notes": ["The parameters are for atoms at rest. Velocities are for the γ ray of 23.87 keV. The splitting has the sign of eQVzz, for the excited level's tabulated quadrupole moment Q of −132 mb (Stone, IAEA, INDC(NDS)-0833, 2021).", "The isomer shift is against CaSnO₃ or SnO₂, from the density at the nucleus by a straight line that is fitted to the measured shifts of 27 sites. How well it ranks similar crystals hasn't been tested.", "Spin–orbit coupling is left out, which can move the gradients at and beside Sn. In our tests it moved some heavy elements' by next to nothing, and Bi's in Bi₂Se₃ by over half."], "structure": {"cell": {"a": 4.22, "b": 13.18, "c": 3.23}, "sites": [["Zr", "4i", 0, 0.1298, 0], ["Cu", "4j", 0, 0.2992, 0.5], ["Sn", "2c", 0.5, 0, 0.5]], "relaxed_in": "r²SCAN", "starting_structure": "a calculated one from the Alexandria database"}, "values": {"sites": {"Sn": {"isomer_shift_mm_per_s": 1.64, "quadrupole_splitting_mm_per_s": -1.34, "Vzz_1e21_V_per_m2": 16.1, "asymmetry": 0.02, "Vzz_axis": "along c"}}}, "ground_state": {"method": "r²SCAN", "program": "dft", "energy_above_hull_meV_per_atom": 65, "magnetic_order": "none"}, "notes_on_the_results": {"notes": ["By Löwdin's projections, Sn's valence shell holds 1.38 s and 3.20 p electrons, of which the p orbital along the axis of Vzz holds 0.91 electrons, and the two across it 1.15 each on average. These counts move charge from anions to cations, so they compare only between sites with like neighbours, and to about 0.03 electron. In our tests such counts followed large changes of a gradient, but not always those of about 10%. In a few test crystals an s electron was worth about +3.6 mm/s of shift, and a p electron −0.4."]}, "run_times": {"this_property": ["r²SCAN single point with electric field gradients (5 atoms, 4,410 k-points): 19 s on 16 vCPUs (AMD EPYC).", "r²SCAN single point with electric field gradients (5 atoms, 1,950 k-points): 25 s on 4 vCPUs (AMD EPYC).", "r²SCAN single point (5 atoms, 960 k-points): 16 s on 4 vCPUs (AMD EPYC).", "Together these used 7.8 vCPU-minutes."]}}